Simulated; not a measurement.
{"formula": "Cs2LiScSb2", "space_group": "Ibam", "property": "Mössbauer parameters", "of": {"nucleus": "121Sb"}, "method": {"name": "r²SCAN+rVV10", "program": "dft", "known_error": "In our tests its isomer shifts missed 16 measured ones by 0.5 mm/s on average, and its quadrupole couplings missed 83 measured ones of various elements, three of them Sb's, by 10% in the median."}, "notes": ["The parameters are for atoms at rest. Velocities are for the γ ray of 37.13 keV. The coupling is eQVzz, for the ground level's tabulated quadrupole moment Q of −543 mb (Stone, IAEA, INDC(NDS)-0833, 2021).", "The isomer shift is against InSb, from the density at the nucleus by a straight line that is fitted to the measured shifts of 16 sites. In our tests that line put InSb itself at +0.47 mm/s, and not at zero. How well it ranks similar crystals hasn't been tested.", "Spin–orbit coupling is left out, which can move the gradients at and beside Sb. In our tests it moved some heavy elements' by next to nothing, and Bi's in Bi₂Se₃ by over half.", "The remaining notes are on the crystal's structure and ground state.", "Without spin–orbit coupling, a narrow gap in r²SCAN+rVV10 of a compound of Sb, Te, Hg or Tl can be too wide as well as too narrow."], "structure": {"cell": {"a": 7.145, "b": 17.103, "c": 7.164}, "sites": [["Cs", "8j", 0.2228, 0.1791, 0], ["Li", "4a", 0, 0, 0.25], ["Sc", "4b", 0.5, 0, 0.25], ["Sb", "8j", 0.2362, 0.414, 0]], "relaxed_in": "r²SCAN+rVV10", "starting_structure": "a guess, made by putting other elements into another crystal's structure, and relaxing or resizing it with learned potentials"}, "values": {"sites": {"Sb": {"isomer_shift_mm_per_s": 1.24, "quadrupole_coupling_mm_per_s": -4.24, "Vzz_1e21_V_per_m2": 9.67, "asymmetry": 0.25, "Vzz_axis": "at 90° to its shortest bond (to Sc)"}}}, "ground_state": {"method": "r²SCAN+rVV10", "program": "dft", "energy_above_hull_meV_per_atom": 0, "magnetic_order": "none"}, "notes_on_the_results": {"notes": ["By Löwdin's projections, Sb's valence shell holds 1.60 s and 4.18 p electrons, of which the p orbital along the axis of Vzz holds 1.39 electrons, and the two across it 1.40 each on average. These counts move charge from anions to cations, so they compare only between sites with like neighbours, and to about 0.03 electron. In our tests an imbalance of under 0.2 electron followed the gradient poorly. In a few test crystals an s electron was worth about −19 mm/s of shift, and a p electron +1."]}, "run_times": {"this_property": ["r²SCAN+rVV10 single point with electric field gradients (12 atoms, 120 k-points): 24 s on 4 vCPUs (AMD EPYC).", "r²SCAN+rVV10 single point (12 atoms, 120 k-points): 32 s on 4 vCPUs (AMD EPYC).", "Together these used 3.7 vCPU-minutes."]}}